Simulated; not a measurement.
{"molecule": "AlMe(iBu)", "what": "The cross section and rate for the ionisation of isobutyl(methyl)aluminium by electrons, with its polarisability, in the gas", "formula": "C5H12Al", "ligands": {"Me": "methyl", "iBu": "isobutyl"}, "about": "Each species is calculated as one molecule in vacuum, in its lowest form found. Molecules are chosen to fill series, and some have never been made.", "series": ["The ions of MMe(iBu), in the gas", "The ions of Al(iBu)X, in the gas", "The ions of AlMeX, in the gas", "The ions of AlMeₙ(iBu), in the gas", "The ions of AlMe₂₋ₙ(iBu)ₙ, in the gas"], "method": {"structure": "The lowest form found of the neutral, a doublet, from starts that the learned potential OrbMol-v2 proposed. It was relaxed in ωB97X-D3(BJ), in PySCF.", "cross_section": "The binary-encounter-Bethe (BEB) model of Kim and Rudd (Phys. Rev. A 50, 3954), a formula with no fitted constant, on the binding and kinetic energies of Hartree–Fock orbitals from PySCF 2.15.1. Those are in def2-TZVP. The level with the largest share (97%) of the orbital that ωB97X-D3(BJ)'s ion lacks is moved to ωB97M-V's vertical ionisation energy, as is any that lies above that, and the others keep Hartree–Fock's energies, which are often too deep. The rates depend strongly on those levels, so they're rougher than the peak. It's the total over all the ions that a collision gives, but leaves out excitation followed by autoionisation. Orbitals of like energies are listed together. Atoms beyond Ne have that basis uncontracted, and SBKJC core potentials, after Huo and Kim (Chem. Phys. Lett. 319, 576). Ionisation from those cores is left out.", "on_G₀W₀'s_levels": "The same sum, on ωB97X-D3(BJ)'s orbitals in that basis, with their binding energies from PySCF's G₀W₀ (density-fitted, by analytic continuation), and with no level moved. Each estimates a band of the photoelectron spectrum, without spin–orbit coupling, though beyond about 20 eV a real band often breaks up into satellites. Levels that DFT puts deeper than 40 eV only keep DFT's energies, and are marked so. A level's make-up is Löwdin's, in the free atoms' orbitals. Each spin has levels of its own, which only roughly stand for the ion's multiplets.", "dipole_and_polarisability": "ωB97M-V without its VV10 term, in PySCF, with all electrons in x2c-TZVPPall and diffuse functions. The polarisability is the electronic part alone, from the dipole in small static fields."}, "checks_against_measurements": ["On 13 measured peak cross sections of main-group molecules (etchants, CO2 and halides of Si, Ga, Ge and Sn), BEB on Hartree–Fock's levels is off by a mean of 1.54 Å² (20.6%), and it misses the limits that were set beforehand (20% in values, 50% in their differences, and 85% of those with the right sign). Its mean signed error is -9.8%, and its largest is 3.71 Å². Its differences between related molecules are 38% off, and 10 of the 11 that are clearly not zero have the right sign. On those 13, BEB on G₀W₀'s levels is off by 22.7%, and misses the limits too. On 7 more (alcohols, oxides of nitrogen and C2H2), which are too few to judge, the two are off by 12.5% and 20.6%, or 16.1% and 19.5% with a rough value for SiMe4.", "The rates, and the cross sections away from the peak, aren't checked.", "On 240 measured photoelectron bands up to 20 eV, of 50 small closed-shell molecules with no metal (matched in order), G₀W₀ is off by a mean of 0.24 eV (1.6%) and at most 1.0 eV, which passes the limit of 3% that was set beforehand. On 58 measured first bands of closed shells, many with heavy atoms, G₀W₀ is off by a mean of 0.15 eV (1.3%) and at most 0.5 eV, which passes the limit of 3% that was set beforehand. Radicals' aren't checked.", "On 16 measured polarisabilities (of hydrides, halides, three metallocenes and OsO4), ωB97M-V is off by a mean of 0.31 Å³ (3.6%), which passes the limit of 6% that was set beforehand, as do its trends. It had no case like this one, so this counts as unchecked."], "vertical_ionisation_energy_eV": {"ωB97M-V": 6.6, "PBE0-D3(BJ)": 6.77, "r²SCAN-D4": 6.8, "B2GP-PLYP-D3(BJ)": 6.7, "CCSD(T)": 6.76}, "Hartree–Fock_orbitals_[binding_eV,kinetic_eV,electrons]": [[7.5, 15.4, 1, "moved to the ionisation energy"], [9.9, 27.6, 1], [10.6, 28.5, 1], [12.2, 27.5, 1], [12.5, 33.7, 3], [12.6, 29.3, 1], [13.1, 26.5, 2], [13.7, 21.2, 1], [13.7, 27.9, 2], [14.5, 25.3, 6], [15.9, 25.5, 4], [17.0, 23.8, 2], [20.5, 32.8, 2], [24.6, 33.2, 3], [25.1, 33.8, 3], [29.2, 34.4, 2], [304.9, 435.9, 10]], "BEB_cross_section_Å²": {"8 eV": 0.391, "10 eV": 0.906, "12 eV": 1.54, "15 eV": 3.22, "20 eV": 7.21, "30 eV": 12.7, "50 eV": 16.8, "70 eV": 17.4, "100 eV": 16.6, "200 eV": 12.8, "500 eV": 7.34, "1000 eV": 4.41}, "its_peak": {"eV": 68, "Å²": 17.4}, "BEB_rate_coefficient_for_Maxwellian_electrons_m³_per_s": {"kT = 2 eV": {"value": 1.1e-15, "with_the_methods'_highest_and_lowest_ionisation_energies": [1e-15, 1.1e-15]}, "kT = 3 eV": {"value": 5.8e-15, "with_the_methods'_highest_and_lowest_ionisation_energies": [5.5e-15, 5.8e-15]}, "kT = 5 eV": {"value": 2.9e-14, "with_the_methods'_highest_and_lowest_ionisation_energies": [2.8e-14, 2.9e-14]}, "kT = 10 eV": {"value": 1.3e-13, "with_the_methods'_highest_and_lowest_ionisation_energies": [1.3e-13, 1.3e-13]}}, "on_G₀W₀'s_levels": {"G₀W₀_levels_[binding_eV,kinetic_eV,electrons,make-up]": [[7.1, 16.3, 1, "46% Al 3p, 25% Al 3s"], [9.4, 28.5, 1, "71% C 2p"], [9.9, 29.1, 1, "72% C 2p"], [11.6, 32.9, 2, "72% C 2p, 22% H 1s"], [11.8, 34.7, 2, "74% C 2p, 22% H 1s"], [12.0, 28.2, 1, "58% C 2p, 33% H 1s"], [12.2, 27.9, 1, "54% C 2p, 38% H 1s"], [12.4, 24.0, 1, "66% C 2p"], [12.8, 20.7, 1, "62% C 2p, 26% Al 3s"], [13.0, 28.7, 2, "57% C 2p, 42% H 1s"], [13.7, 25.9, 6, "59% C 2p, 37% H 1s"], [14.9, 26.0, 4, "68% C 2p, 27% H 1s"], [15.8, 24.3, 2, "70% C 2p, 25% H 1s"], [18.5, 33.5, 2, "35% C 2p, 32% H 1s"], [21.7, 33.7, 4, "50% C 2s, 33% H 1s"], [22.2, 35.5, 2, "48% C 2s, 34% H 1s"], [25.2, 35.1, 2, "64% C 2s, 21% H 1s"], [279.0, 435.5, 10, "99% C 1s", "DFT's"]], "BEB_cross_section_Å²": {"8 eV": 0.202, "10 eV": 0.693, "12 eV": 1.42, "15 eV": 3.68, "20 eV": 8.23, "30 eV": 14.3, "50 eV": 18.6, "70 eV": 19.2, "100 eV": 18.2, "200 eV": 13.9, "500 eV": 7.93, "1000 eV": 4.75}, "its_peak": {"eV": 66, "Å²": 19.2}, "BEB_rate_coefficient_for_Maxwellian_electrons_m³_per_s": {"kT = 2 eV": 9.7e-16, "kT = 3 eV": 5.8e-15, "kT = 5 eV": 3.2e-14, "kT = 10 eV": 1.5e-13}, "agreement": "Its first level, at 7.10 eV, is 8% above ωB97M-V's vertical ionisation energy. Its peak is 10% above that on Hartree–Fock's levels, and its rate at kT = 3 eV is 1% below theirs."}, "in_ωB97M-V": {"dipole_moment_D": 0.5, "mean_polarisability_Å³": 15.8}, "atoms_in_ωB97X-D3(BJ)_Å": "Al 0.000 0.000 0.000; C -1.337 0.441 1.377; H -2.170 1.004 0.916; H -0.884 1.107 2.133; H -1.764 -0.428 1.901; C 1.287 0.444 -3.179; C 1.816 1.317 -2.039; C 3.073 0.701 -1.418; C 0.734 1.557 -0.976; H 1.008 -0.557 -2.803; H 2.044 0.303 -3.968; H 0.393 0.890 -3.644; H 2.106 2.292 -2.476; H 3.872 0.569 -2.166; H 3.469 1.333 -0.607; H 2.847 -0.293 -0.992; H -0.141 2.069 -1.423; H 1.105 2.251 -0.195", "run_times": ["ωB97X-D3(BJ) relaxations of a neutral species, with its vibrations, and its single points in four functionals and with spin–orbit coupling, and its ions at that structure, its Hartree–Fock orbitals and its dipole in small fields, in PySCF (18 atoms): 653 s on 8 vCPUs (AMD EPYC).", "ωB97X-D3(BJ) single points of a neutral and its cation, with the neutral's Hartree–Fock orbitals and G0W0 levels, in PySCF (18 atoms): 157 s on 4 vCPUs (Intel Xeon)."]}